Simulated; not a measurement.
{"formula": "C13H22O3", "space_group": "P2_1", "property": "orbital make-up of the electronic states", "method": {"name": "r²SCAN+rVV10, with Löwdin's projections of the states", "program": "our DFT code", "known_error": "In our tests on 61 crystals, our DFT code and VASP agreed within 0.05 eV on a centre and 1 point on a share nine times in ten, but another choice of orbitals often changes a share by 10 to 60% of itself, and typically moves a centre by 0.1 eV, or by 0.3 for an early metal's d and 0.7 for a metal's p."}, "notes": ["Our DFT code projects the states on free atoms' orbitals, made orthogonal by Löwdin's method, and our own script averages over energy, so counts and shares are approximate.", "A shell's centre is the mean energy of the middle 80% of its filled states, over all its element's atoms, and its marks are the means around their 10% and 90% points. Its count includes its share of the bonds, so a formally empty shell has one too.", "Energies are from the valence-band top, and states are counted down to −12 eV. A shell may have gaps between its marks, so its centre is a mean and needn't be a level. Weight in a distant band can pull a mark far out, and the centre too.", "The shares of the highest filled and the lowest empty state are means over any states that are degenerate with them. Those within 0.3 eV can differ, since a flatter band nearby can outweigh that state.", "The rest of the states lies in shells that aren't named, such as most elements' outer s, or in no orbital, as between the atoms.", "The remaining notes are on the crystal's structure and ground state.", "In a crystal of molecules, the gap in r²SCAN+rVV10 was typically 35 to 45% narrower than by G₀W₀ in our tests."], "caution": "Some of these results are doubtful; see the notes after them.", "values": {"filled_shells": {"C 2p": {"electrons_per_atom": 2.9, "centre_eV": -4.27, "lower_mark_eV": -8.5, "upper_mark_eV": -1.5}, "H 1s": {"electrons_per_atom": 0.7, "centre_eV": -4.77, "lower_mark_eV": -10.5, "upper_mark_eV": -1.7}, "O 2p": {"electrons_per_atom": 4.6, "centre_eV": -3.51, "lower_mark_eV": -7.8, "upper_mark_eV": -0.5}}, "shares_within_0.3_eV_of_the_valence_band_top_percent": {"O 2p": 56, "C 2p": 33, "H 1s": 9, "the rest": 2}, "shares_within_0.3_eV_of_the_conduction_band_bottom_percent": {"C 2p": 53, "O 2p": 30, "H 1s": 9, "the rest": 8}, "shares_of_the_highest_filled_state_percent": {"O 2p": 53, "C 2p": 36, "H 1s": 9, "the rest": 2}, "shares_of_the_lowest_empty_state_percent": {"C 2p": 52, "O 2p": 30, "H 1s": 10, "the rest": 8}}, "structure": {"cell": {"a": 8.267, "b": 7.103, "c": 9.847, "beta": 105.72}, "sites": [["C", "2a", 0.0079, 0, 0.3708], ["C", "2a", 0.0938, 0.7922, 0.7614], ["C", "2a", 0.1024, 0.4938, 0.8919], ["C", "2a", 0.1266, 0.5798, 0.7556], ["C", "2a", 0.1615, 0.2914, 0.9169], ["C", "2a", 0.3107, 0.5486, 0.7452], ["C", "2a", 0.3241, 0.6087, 0.5988], ["C", "2a", 0.3342, 0.2064, 0.6741], ["C", "2a", 0.3363, 0.7404, 0.2655], ["C", "2a", 0.347, 0.282, 0.925], ["C", "2a", 0.3922, 0.3517, 0.7919], ["C", "2a", 0.4062, 0.5457, 0.2786], ["C", "2a", 0.4121, 0.8618, 0.17], ["H", "2a", -0.0008, 0.3473, 0.6192], ["H", "2a", 0.0305, 0.0066, 0.1106], ["H", "2a", 0.0012, 0.5622, 0.5302], ["H", "2a", 0.0284, 0.317, 0.2191], ["H", "2a", 0.0883, 0.1984, 0.834], ["H", "2a", 0.0923, 0.8623, 0.6625], ["H", "2a", 0.1328, 0.0337, 0.3597], ["H", "2a", 0.1417, 0.2407, 0.0159], ["H", "2a", 0.1723, 0.5783, 0.9822], ["H", "2a", 0.1905, 0.8595, 0.8455], ["H", "2a", 0.2047, 0.1635, 0.6607], ["H", "2a", 0.1999, 0.731, 0.2272], ["H", "2a", 0.2509, 0.5152, 0.5169], ["H", "2a", 0.2708, 0.7499, 0.5757], ["H", "2a", 0.3485, 0.2563, 0.5733], ["H", "2a", 0.3684, 0.8024, 0.3711], ["H", "2a", 0.3876, 0.6481, 0.8213], ["H", "2a", 0.362, 0.8132, 0.0613], ["H", "2a", 0.3693, 1.0064, 0.1735], ["H", "2a", 0.396, 0.1388, 0.9479], ["H", "2a", 0.4153, 0.3689, 1.0143], ["H", "2a", 0.4471, 0.208, 0.3589], ["O", "2a", 0.3246, 0.4011, 0.2715], ["O", "2a", 0.4285, 0.0322, 0.706], ["O", "2a", 0.4902, 0.6054, 0.5838]], "relaxed_in": "r²SCAN+rVV10", "starting_structure": "a measured one from the Crystallography Open Database"}, "ground_state": {"method": "r²SCAN+rVV10", "program": "our DFT code", "energy_above_hull_meV_per_atom": 107, "magnetic_order": "none"}, "notes_on_the_results": {"notes": ["What a shell has below the lowest energy that is counted, as in the 2s bands of N, O and F, is left out, so its count can be short. That limit may run through a band here, so the marks and centres of H 1s may depend on it.", "The remaining notes are on the crystal's structure and ground state.", "Its volume ends 5% smaller than in the measured structure from which it began. The calculation leaves out thermal and zero-point expansion."]}, "run_times": {"this_property": ["Our DFT code, r²SCAN+rVV10 single point with density of states (76 atoms, 48 k-points, 336-point k-mesh for the density of states): 3.0 min on 16 vCPUs (AMD EPYC)."]}}